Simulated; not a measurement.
{"formula": "SrDy2S4", "space_group": "Pnma", "property": "infrared spectrum", "method": {"name": "r²SCAN, from the harmonic vibrations at Γ and the Born charges", "program": "our DFT code", "known_error": "In our tests of r²SCAN on 200 measured infrared and Raman lines of 41 crystals, half of the frequencies were within 1.6% and nine in ten within 7%, soft ones worst, but no intensity was compared with a measurement; none of those tests used our PAW files with 4f in the core."}, "notes": ["By symmetry, the optical modes are 14Ag + 7B1g + 14B2g + 7B3g, seen in Raman spectra alone; 13B1u + 6B2u + 13B3u, seen in infrared spectra alone; and 7Au, seen in neither.", "Only a few kinds of bond are examined in naming a mode's motion, so it may also stretch others.", "The lines are at their harmonic, transverse frequencies. Stability away from Γ wasn't calculated. Intensities are areas, averaged over directions and for a mole of the formula as it's written. A relative one has the largest as 100, and is null where symmetry forbids the line. Brackets give the direction of the field that is absorbed. Only the main shares of the kinetic energy are given.", "The remaining notes are on the crystal's structure and ground state.", "Dy is calculated as trivalent, with its 4f electrons held in the core, so their moment and levels are left out. Its PAW file is pslibrary's, regenerated with an added f projector that was set by agreement with VASP.", "The gap in r²SCAN is usually too narrow, but the 4f levels that are left out, above all Pr's and Tb's, can really lie inside a wide gap, and make the real one narrower still."], "values": {"infrared_active_lines": 32, "strongest_line_cm-1": 186, "its_intensity_km_per_mol": 1174, "total_intensity_km_per_mol": 3279, "highest_polar_longitudinal_frequency_cm-1": 352, "lines": [{"frequency_cm-1": 41, "symmetry": "Ag", "relative_intensity": null, "raman_active": true, "kinetic_energy": "Dy 69%, S 20%"}, {"frequency_cm-1": 41, "symmetry": "B3u (∥ a)", "relative_intensity": 0, "raman_active": false, "kinetic_energy": "Dy 68%, S 25%"}, {"frequency_cm-1": 48, "symmetry": "Au", "relative_intensity": null, "raman_active": false, "kinetic_energy": "Dy 80%, S 18%"}, {"frequency_cm-1": 51, "symmetry": "Au", "relative_intensity": null, "raman_active": false, "kinetic_energy": "Dy 84%"}, {"frequency_cm-1": 53, "symmetry": "B1u (∥ c)", "relative_intensity": 0, "raman_active": false, "kinetic_energy": "Dy 64%, Sr 20%, S 16%"}, {"frequency_cm-1": 56, "symmetry": "B1g", "relative_intensity": null, "raman_active": true, "kinetic_energy": "Dy 74%"}, {"frequency_cm-1": 58, "symmetry": "B2u (∥ b)", "relative_intensity": 0, "raman_active": false, "kinetic_energy": "Dy 88%"}, {"frequency_cm-1": 63, "symmetry": "B3u (∥ a)", "relative_intensity": 0, "raman_active": false, "kinetic_energy": "Dy 54%, Sr 28%, S 18%"}, {"frequency_cm-1": 63, "symmetry": "B2g", "relative_intensity": null, "raman_active": true, "kinetic_energy": "Dy 67%, Sr 25%"}, {"frequency_cm-1": 64, "symmetry": "B3g", "relative_intensity": null, "raman_active": true, "kinetic_energy": "Dy 90%"}, {"frequency_cm-1": 69, "symmetry": "B3g", "relative_intensity": null, "raman_active": true, "kinetic_energy": "Dy 81%"}, {"frequency_cm-1": 72, "symmetry": "B1g", "relative_intensity": null, "raman_active": true, "kinetic_energy": "Dy 88%"}, {"frequency_cm-1": 73, "symmetry": "B1u (∥ c)", "relative_intensity": 0, "raman_active": false, "kinetic_energy": "Dy 65%, Sr 24%"}, {"frequency_cm-1": 79, "symmetry": "Ag", "relative_intensity": null, "raman_active": true, "kinetic_energy": "Sr 65%, Dy 30%"}, {"frequency_cm-1": 79, "symmetry": "B2g", "relative_intensity": null, "raman_active": true, "kinetic_energy": "Dy 78%"}, {"frequency_cm-1": 82, "symmetry": "Ag", "relative_intensity": null, "raman_active": true, "kinetic_energy": "Sr 48%, Dy 41%"}, {"frequency_cm-1": 86, "symmetry": "Au", "relative_intensity": null, "raman_active": false, "kinetic_energy": "Sr 91%"}, {"frequency_cm-1": 86, "symmetry": "B3g", "relative_intensity": null, "raman_active": true, "kinetic_energy": "Sr 87%"}, {"frequency_cm-1": 87, "symmetry": "B1g", "relative_intensity": null, "raman_active": true, "kinetic_energy": "Sr 80%, Dy 19%"}, {"frequency_cm-1": 90, "symmetry": "B2u (∥ b)", "relative_intensity": 0, "raman_active": false, "kinetic_energy": "Sr 77%, Dy 22%"}, {"frequency_cm-1": 94, "symmetry": "B1u (∥ c)", "relative_intensity": 0, "raman_active": false, "kinetic_energy": "Dy 77%, S 18%"}, {"frequency_cm-1": 99, "symmetry": "B3u (∥ a)", "relative_intensity": 6, "raman_active": false, "kinetic_energy": "Sr 49%, Dy 36%, S 15%"}, {"frequency_cm-1": 99, "symmetry": "B2g", "relative_intensity": null, "raman_active": true, "kinetic_energy": "Sr 47%, S 32%, Dy 21%"}, {"frequency_cm-1": 104, "symmetry": "Ag", "relative_intensity": null, "raman_active": true, "kinetic_energy": "Dy 72%, S 22%"}, {"frequency_cm-1": 110, "symmetry": "B3u (∥ a)", "relative_intensity": 7, "raman_active": false, "kinetic_energy": "Dy 54%, Sr 28%, S 17%"}, {"frequency_cm-1": 117, "symmetry": "Ag", "relative_intensity": null, "raman_active": true, "kinetic_energy": "Dy 58%, S 30%"}, {"frequency_cm-1": 117, "symmetry": "B2g", "relative_intensity": null, "raman_active": true, "kinetic_energy": "Dy 48%, S 32%, Sr 20%"}, {"frequency_cm-1": 121, "symmetry": "B1u (∥ c)", "relative_intensity": 3, "raman_active": false, "kinetic_energy": "Sr 64%, S 25%"}, {"frequency_cm-1": 125, "symmetry": "B2g", "relative_intensity": null, "raman_active": true, "kinetic_energy": "Sr 53%, Dy 36%"}, {"frequency_cm-1": 132, "symmetry": "B1u (∥ c)", "relative_intensity": 2, "raman_active": false, "kinetic_energy": "Sr 49%, Dy 34%, S 17%"}, {"frequency_cm-1": 134, "symmetry": "B3u (∥ a)", "relative_intensity": 4, "raman_active": false, "kinetic_energy": "S 51%, Dy 25%, Sr 24%"}, {"frequency_cm-1": 136, "symmetry": "B2g", "relative_intensity": null, "raman_active": true, "kinetic_energy": "Dy 50%, S 44%"}, {"frequency_cm-1": 139, "symmetry": "B2g", "relative_intensity": null, "raman_active": true, "kinetic_energy": "Dy 57%, Sr 29%"}, {"frequency_cm-1": 141, "symmetry": "B3u (∥ a)", "relative_intensity": 3, "raman_active": false, "kinetic_energy": "Sr 44%, Dy 32%, S 24%"}, {"frequency_cm-1": 141, "symmetry": "B1u (∥ c)", "relative_intensity": 0, "raman_active": false, "kinetic_energy": "S 70%, Sr 19%"}, {"frequency_cm-1": 148, "symmetry": "Ag", "relative_intensity": null, "raman_active": true, "kinetic_energy": "S 43%, Dy 42%"}, {"frequency_cm-1": 153, "symmetry": "Ag", "relative_intensity": null, "raman_active": true, "kinetic_energy": "Sr 41%, Dy 34%, S 24%"}, {"frequency_cm-1": 185, "symmetry": "B1u (∥ c)", "relative_intensity": 58, "raman_active": false, "kinetic_energy": "S 76%, Dy 23%", "motion": "stretches Dy–S"}, {"frequency_cm-1": 185, "symmetry": "Au", "relative_intensity": null, "raman_active": false, "kinetic_energy": "S 85%, Dy 15%", "motion": "stretches Dy–S"}, {"frequency_cm-1": 186, "symmetry": "B2u (∥ b)", "relative_intensity": 100, "raman_active": false, "kinetic_energy": "S 77%, Dy 17%", "motion": "stretches Dy–S"}, {"frequency_cm-1": 190, "symmetry": "B3u (∥ a)", "relative_intensity": 0, "raman_active": false, "kinetic_energy": "S 84%"}, {"frequency_cm-1": 192, "symmetry": "Au", "relative_intensity": null, "raman_active": false, "kinetic_energy": "S 88%", "motion": "stretches Dy–S"}, {"frequency_cm-1": 192, "symmetry": "B2u (∥ b)", "relative_intensity": 0, "raman_active": false, "kinetic_energy": "S 91%", "motion": "stretches Dy–S"}, {"frequency_cm-1": 195, "symmetry": "B1g", "relative_intensity": null, "raman_active": true, "kinetic_energy": "S 87%", "motion": "stretches Dy–S"}, {"frequency_cm-1": 195, "symmetry": "Ag", "relative_intensity": null, "raman_active": true, "kinetic_energy": "S 73%, Dy 26%"}, {"frequency_cm-1": 199, "symmetry": "B3g", "relative_intensity": null, "raman_active": true, "kinetic_energy": "S 91%", "motion": "stretches Dy–S"}, {"frequency_cm-1": 204, "symmetry": "B3u (∥ a)", "relative_intensity": 43, "raman_active": false, "kinetic_energy": "S 85%", "motion": "stretches Dy–S"}, {"frequency_cm-1": 205, "symmetry": "B1u (∥ c)", "relative_intensity": 4, "raman_active": false, "kinetic_energy": "S 81%, Dy 19%", "motion": "stretches Dy–S"}, {"frequency_cm-1": 211, "symmetry": "B3g", "relative_intensity": null, "raman_active": true, "kinetic_energy": "S 93%", "motion": "stretches Dy–S"}, {"frequency_cm-1": 213, "symmetry": "B2u (∥ b)", "relative_intensity": 0, "raman_active": false, "kinetic_energy": "S 100%", "motion": "stretches Dy–S"}, {"frequency_cm-1": 213, "symmetry": "B1g", "relative_intensity": null, "raman_active": true, "kinetic_energy": "S 94%", "motion": "stretches Dy–S"}, {"frequency_cm-1": 215, "symmetry": "Au", "relative_intensity": null, "raman_active": false, "kinetic_energy": "S 97%", "motion": "stretches Dy–S"}, {"frequency_cm-1": 217, "symmetry": "B2g", "relative_intensity": null, "raman_active": true, "kinetic_energy": "S 91%", "motion": "stretches Dy–S"}, {"frequency_cm-1": 220, "symmetry": "B2g", "relative_intensity": null, "raman_active": true, "kinetic_energy": "S 85%", "motion": "stretches Dy–S"}, {"frequency_cm-1": 220, "symmetry": "Ag", "relative_intensity": null, "raman_active": true, "kinetic_energy": "S 92%", "motion": "stretches Dy–S"}, {"frequency_cm-1": 221, "symmetry": "B3g", "relative_intensity": null, "raman_active": true, "kinetic_energy": "S 98%", "motion": "stretches Dy–S"}, {"frequency_cm-1": 222, "symmetry": "B1g", "relative_intensity": null, "raman_active": true, "kinetic_energy": "S 99%", "motion": "stretches Dy–S"}, {"frequency_cm-1": 223, "symmetry": "B3u (∥ a)", "relative_intensity": 6, "raman_active": false, "kinetic_energy": "S 85%, Dy 15%", "motion": "stretches Dy–S"}, {"frequency_cm-1": 226, "symmetry": "Ag", "relative_intensity": null, "raman_active": true, "kinetic_energy": "S 95%", "motion": "stretches Dy–S"}, {"frequency_cm-1": 227, "symmetry": "B2g", "relative_intensity": null, "raman_active": true, "kinetic_energy": "S 96%"}, {"frequency_cm-1": 237, "symmetry": "B3g", "relative_intensity": null, "raman_active": true, "kinetic_energy": "S 95%", "motion": "stretches Dy–S"}, {"frequency_cm-1": 237, "symmetry": "Au", "relative_intensity": null, "raman_active": false, "kinetic_energy": "S 96%", "motion": "stretches Dy–S"}, {"frequency_cm-1": 237, "symmetry": "B1g", "relative_intensity": null, "raman_active": true, "kinetic_energy": "S 95%", "motion": "stretches Dy–S"}, {"frequency_cm-1": 239, "symmetry": "B2u (∥ b)", "relative_intensity": 1, "raman_active": false, "kinetic_energy": "S 96%", "motion": "stretches Dy–S"}, {"frequency_cm-1": 240, "symmetry": "B1u (∥ c)", "relative_intensity": 22, "raman_active": false, "kinetic_energy": "S 94%", "motion": "stretches Dy–S"}, {"frequency_cm-1": 241, "symmetry": "B1u (∥ c)", "relative_intensity": 0, "raman_active": false, "kinetic_energy": "S 88%", "motion": "stretches Dy–S"}, {"frequency_cm-1": 253, "symmetry": "Ag", "relative_intensity": null, "raman_active": true, "kinetic_energy": "S 94%", "motion": "stretches Dy–S"}, {"frequency_cm-1": 259, "symmetry": "B2g", "relative_intensity": null, "raman_active": true, "kinetic_energy": "S 96%", "motion": "stretches Dy–S"}, {"frequency_cm-1": 260, "symmetry": "B3u (∥ a)", "relative_intensity": 9, "raman_active": false, "kinetic_energy": "S 97%", "motion": "stretches Dy–S"}, {"frequency_cm-1": 261, "symmetry": "Ag", "relative_intensity": null, "raman_active": true, "kinetic_energy": "S 95%", "motion": "stretches Dy–S"}, {"frequency_cm-1": 279, "symmetry": "B3u (∥ a)", "relative_intensity": 1, "raman_active": false, "kinetic_energy": "S 92%", "motion": "stretches Dy–S"}, {"frequency_cm-1": 281, "symmetry": "B1u (∥ c)", "relative_intensity": 0, "raman_active": false, "kinetic_energy": "S 90%", "motion": "stretches Dy–S"}, {"frequency_cm-1": 285, "symmetry": "B2g", "relative_intensity": null, "raman_active": true, "kinetic_energy": "S 92%", "motion": "stretches Dy–S"}, {"frequency_cm-1": 285, "symmetry": "Ag", "relative_intensity": null, "raman_active": true, "kinetic_energy": "S 99%", "motion": "stretches Dy–S"}, {"frequency_cm-1": 297, "symmetry": "B1u (∥ c)", "relative_intensity": 0, "raman_active": false, "kinetic_energy": "S 95%", "motion": "stretches Dy–S"}, {"frequency_cm-1": 301, "symmetry": "B3u (∥ a)", "relative_intensity": 0, "raman_active": false, "kinetic_energy": "S 84%", "motion": "stretches Dy–S"}, {"frequency_cm-1": 305, "symmetry": "B2g", "relative_intensity": null, "raman_active": true, "kinetic_energy": "S 93%", "motion": "stretches Dy–S"}, {"frequency_cm-1": 331, "symmetry": "B3u (∥ a)", "relative_intensity": 0, "raman_active": false, "kinetic_energy": "S 98%", "motion": "stretches Dy–S"}, {"frequency_cm-1": 334, "symmetry": "B1u (∥ c)", "relative_intensity": 6, "raman_active": false, "kinetic_energy": "S 95%", "motion": "stretches Dy–S"}, {"frequency_cm-1": 339, "symmetry": "Ag", "relative_intensity": null, "raman_active": true, "kinetic_energy": "S 95%", "motion": "stretches Dy–S"}, {"frequency_cm-1": 348, "symmetry": "B2g", "relative_intensity": null, "raman_active": true, "kinetic_energy": "S 93%", "motion": "stretches Dy–S"}]}, "structure": {"cell": {"a": 12.018, "b": 3.986, "c": 14.331}, "sites": [["Sr", "4c", 0.2421, 0.25, 0.1619], ["Dy", "4c", 0.0674, 0.25, 0.3897], ["Dy", "4c", 0.0813, 0.25, 0.8992], ["S", "4c", 0.0859, 0.25, 0.5783], ["S", "4c", 0.2929, 0.25, 0.8259], ["S", "4c", 0.3704, 0.25, 0.5272], ["S", "4c", 0.4767, 0.25, 0.284]], "relaxed_in": "r²SCAN", "starting_structure": "a calculated one from the Materials Project"}, "ground_state": {"method": "r²SCAN", "program": "our DFT code", "energy_above_hull_meV_per_atom": 0, "magnetic_order_without_4f_moments": "none"}, "notes_on_the_results": {"notes": ["The Born charges, as means over directions and each element's atoms, are 2.60 for Sr, 3.86 for Dy and −2.58 for S. A line's dipole needn't follow from the mean Born charges, since their principal values run from −3.54 to −1.79 for S."]}, "run_times": {"this_property": ["Our DFT code, r²SCAN DFPT Γ-point phonons, permittivity and Born charges with their ground state (28 atoms, 24 k-points, 160-point k-mesh for the field's response in a reduced basis): 38 min on 16 vCPUs (Intel Xeon)."]}}